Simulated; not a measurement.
{"formula": "Ba2PdTiO6", "space_group": "Fm-3m", "property": "relaxed structure and formation energy", "method": {"name": "r²SCAN", "program": "dft", "known_error": "On oxides and halides in our tests, it missed measured formation enthalpies by 0.07 eV per atom and volumes by 1% on average. Its competing phases and elements may have used any of our builds. Put on one zero, their energies agreed within 0.13 meV per atom in nine of ten, but about one magnetic run in fifty ended in another state."}, "notes": ["A learned potential took the relaxation's first steps, and DFT finished it. No distortion of lower symmetry was looked for, except any that an order of spins or orbitals brings, so the crystal may be unstable against one.", "The hull is built from a list of measured and predicted phases of these elements, in the same method. Most of those were relaxed by a learned potential and then loosely by DFT, which in a few left the potential's cell as it was.", "In our tests the cohesive energies of 22 transition metals missed by 0.4 eV per atom on average, and a compound carries its elements' errors in proportion.", "The formation energy is relative to bcc Ba, fcc Pd (ferromagnetic in r²SCAN, unlike the real metal; the moments lower that metal by about 10 meV per Pd atom), ω-Ti (lower in r²SCAN than its usual form) and O₂ molecules.", "Our list of phases has no other structure of this formula, so none was compared."], "caution": "Some of these results are doubtful; see the notes after them.", "values": {"formation_energy_eV_per_atom": -2.495, "energy_above_hull_meV_per_atom": 41, "cohesive_energy_eV_per_atom": 5.49, "band_gap_eV": 0.87, "gap_is_direct": true, "least_direct_gap_eV": 0.87, "density_g_per_cm3": 6.8, "volume_Å3_per_atom": 12.82, "magnetic_order": "none", "dimensions_of_bonding": 3, "is_polar": false, "nearest_neighbours_Å": {"Ti–O": 1.97, "Pd–O": 2.03, "Ba–O": 2.83}, "neighbours": {"Ba": "12 O at 2.83 Å [BaO₁₂ cuboctahedron]", "Pd": "6 O at 2.03 Å [PdO₆ octahedron]", "Ti": "6 O at 1.97 Å [TiO₆ octahedron]", "O": "1 Ti at 1.97 Å, 1 Pd at 2.03 Å (Ti–O–Pd 180°) and 4 Ba at 2.83 Å"}, "shortest_distances_of_other_pairs_Å": {"Ba–Pd": 3.47, "Ba–Ti": 3.47}, "lowest_mixture_of_other_formulas": [{"formula": "BaPdO3", "space_group": "P6_3cm", "share_of_atoms": 0.5, "formation_energy_eV_per_atom": -1.664, "structure_is_by_analogy": true}, {"formula": "BaTiO3", "space_group": "R3m", "share_of_atoms": 0.5, "formation_energy_eV_per_atom": -3.408, "structure_is_from": "the Materials Project"}], "energy_above_that_mixture_meV_per_atom": 41}, "structure": {"cell": {"a": 8.004}, "sites": [["Ba", "8c", 0.25, 0.25, 0.25], ["Pd", "4a", 0, 0, 0], ["Ti", "4b", 0.5, 0.5, 0.5], ["O", "24e", 0.2534, 0, 0]], "relaxed_in": "r²SCAN", "before_relaxation": {"source": "a calculated one from the Alexandria database", "space_group": "Fm-3m", "cell": {"a": 8.107}, "sites": [["Ba", "8c", 0.25, 0.25, 0.25], ["Pd", "4a", 0, 0, 0], ["Ti", "4b", 0.5, 0.5, 0.5], ["O", "24e", 0.2542, 0, 0]]}}, "notes_on_the_results": {"notes": ["Through its 12 O, Ba shares faces with 6 Ba, 4 Pd and 4 Ti, and corners with 12 Ba. Through its 6 O, Pd shares faces with 8 Ba, and corners with 6 Ti. Through its 6 O, Ti shares faces with 8 Ba, and corners with 6 Pd.", "No moments survive from a start with parallel spins.", "The band gap is direct, at X. The conduction bands are as low at Γ, to within 0.01 eV.", "In our tests on compounds of Rh, Ir, Pd, Pt or Au with oxygen or a halogen, so narrow a gap in r²SCAN was typically 45 to 65% narrower than HSE06's, which may itself be too wide."]}, "run_times": {"relaxation_and_ground_state": ["The learned potential PET-MAD, first guess at the structure, which DFT may not use (10 atoms): 11 s on 4 vCPUs (Intel Xeon).", "r²SCAN single point, 3 runs (10 atoms): from 7 s (4×4×4 k-mesh, spin-polarised) to 8 s (8×8×8 k-mesh) on 4 vCPUs (AMD EPYC), summing to 22 s.", "r²SCAN relaxation (10 atoms, 5×5×5 k-mesh, 4 steps): 7 s on 4 vCPUs (AMD EPYC).", "r²SCAN single point with band energies, 2 runs (10 atoms, 6×6×6 k-mesh): 7 s (bands at 6 k-points) and 11 s (bands at 46 k-points) on 4 vCPUs (AMD EPYC).", "Together these used 3.9 vCPU-minutes."]}}